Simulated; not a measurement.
{"formula": "Rb3ZnNi2F9", "space_group": "P-3m1", "property": "orbital make-up of the electronic states", "method": {"name": "r²SCAN+U (U = 2.4 eV on Ni), with Löwdin's projections of the states", "program": "our DFT code", "known_error": "In our tests on eleven compounds of Cr to Ni, VASP's U, which acts on other orbitals than our DFT code's, gave the d states 1 to 9 points more of the valence edge, in one made the lowest empty state another band's, and moved the d states' centre up by up to 0.4 eV and the anion's p down by up to 0.6 in the five where those were compared, while another choice of orbitals often changes a share by 10 to 60% of itself."}, "notes": ["Our DFT code projects the states on free atoms' orbitals, made orthogonal by Löwdin's method, and our own script averages over energy, so counts and shares are approximate.", "A shell's centre is the mean energy of the middle 80% of its filled states, over all its element's atoms, and its marks are the means around their 10% and 90% points. Its count includes its share of the bonds, so a formally empty shell has one too.", "What a shell has below the lowest energy that is counted, as in the 2s bands of N, O and F, is left out, so its count can be short.", "In our tests against measurement (in arXiv:1505.05245 and arXiv:2007.11150), r²SCAN put the d states of Zn and Cd 1.6 to 3.2 eV too high.", "Energies are from the valence-band top, and states are counted down to −12 eV, or −17 for Rb 4p and Zn 3d. A shell may have gaps between its marks, so its centre is a mean and needn't be a level. Weight in a distant band can pull a mark far out, and the centre too.", "The U lowers the filled states of the shell that it acts on and raises the empty ones, so these figures depend on its size.", "The shares of the highest filled and the lowest empty state are means over any states that are degenerate with them. Those within 0.3 eV can differ, since a flatter band nearby can outweigh that state.", "The rest of the states lies in shells that aren't named, such as most elements' outer s, or in no orbital, as between the atoms. Most metals' empty p shells aren't projected on, so their neighbours' counts and shares take in part of that weight.", "These states are calculated without spin–orbit coupling, which would split Rb 4p.", "The remaining notes are on the crystal's structure and ground state.", "In our tests on five chlorides and bromides, the gap in r²SCAN with a U was up to 1.5 eV too narrow. We have tested no fluoride, whose gap may be several eV too narrow.", "r²SCAN+U can choose the wrong magnetic order, or give one to a crystal that really has none."], "caution": "The crystal's structure or ground state is in some doubt; see the notes after the results.", "values": {"filled_shells": {"Rb 4p": {"electrons_per_atom": 6.0, "centre_eV": -7.18, "lower_mark_eV": -7.4, "upper_mark_eV": -6.2}, "Zn 3d": {"electrons_per_atom": 10.0, "centre_eV": -3.05, "lower_mark_eV": -4.4, "upper_mark_eV": -1.1}, "Ni 3d": {"electrons_per_atom": 8.1, "centre_eV": -1.44, "lower_mark_eV": -4.1, "upper_mark_eV": -0.1}, "F 2p": {"electrons_per_atom": 5.8, "centre_eV": -2.11, "lower_mark_eV": -4.3, "upper_mark_eV": -0.7}}, "shares_within_0.3_eV_of_the_valence_band_top_percent": {"Ni 3d": 59, "F 2p": 36, "Zn 3d": 4, "the rest": 1}, "shares_within_0.3_eV_of_the_conduction_band_bottom_percent": {"Ni 3d": 87, "F 2p": 7, "the rest": 6}, "shares_of_the_highest_filled_state_percent": {"F 2p": 60, "Ni 3d": 24, "Zn 3d": 15, "the rest": 1}, "shares_of_the_lowest_empty_state_percent": {"Ni 3d": 86, "F 2p": 4, "the rest": 10}}, "structure": {"cell": {"a": 5.779, "c": 7.078}, "sites": [["Rb", "1a", 0, 0, 0], ["Rb", "2d", "1/3", "2/3", 0.3325], ["Zn", "1b", 0, 0, 0.5], ["Ni", "2d", "1/3", "2/3", 0.8337], ["F", "3e", 0.5, 0, 0], ["F", "6i", 0.1674, 0.8326, 0.6675]], "relaxed_in": "r²SCAN+U (U = 2.4 eV on Ni)", "starting_structure": "a calculated one from the Alexandria database"}, "ground_state": {"method": "r²SCAN+U", "program": "our DFT code", "energy_above_hull_meV_per_atom": 2, "magnetic_order": "antiferromagnetic"}, "notes_on_the_results": {"notes": ["The highest energy at which Rb 4p holds most of the states is −6.86 eV, and the next band begins 1.55 eV above that.", "The remaining notes are on the crystal's structure and ground state.", "In rougher runs, whose k-points may differ, another magnetic order lies only 1.1 meV per Ni above the one that is given, and has a gap in r²SCAN+U that is about 0.3 eV narrower."]}, "run_times": {"this_property": ["Our DFT code, r²SCAN+U single point with density of states (15 atoms, 100 k-points, 968-point k-mesh for the density of states, spin-polarised): 62 s on 16 vCPUs (Intel Xeon)."]}}